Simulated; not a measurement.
{"formula": "Cs4ZrO4", "space_group": "P2_1/c", "property": "band gap", "method": {"name": "HSE06, without phonons or spin–orbit coupling, but for the values that name the coupling", "program": "dft", "known_error": "In our tests on crystals other than halides to which it gave 4 to 6 eV, HSE06 missed 14 measured band gaps by 0.4 eV on average, nearly always too narrow, and 28 edges of absorption by as much, either way."}, "notes": ["Coordinates of k are in the reciprocal axes of the conventional cell."], "structure": {"cell": {"a": 7.136, "b": 19.709, "c": 7.097, "beta": 112.64}, "sites": [["Cs", "4e", 0.1524, 0.0836, 0.2222], ["Cs", "4e", 0.2, 0.2173, 0.674], ["Cs", "4e", 0.2821, 0.0162, 0.7525], ["Cs", "4e", 0.3238, 0.6877, 0.3296], ["Zr", "4e", 0.2459, 0.6226, 0.8056], ["O", "4e", 0.0776, 0.6913, 0.6115], ["O", "4e", 0.0904, 0.595, 0.9724], ["O", "4e", 0.2872, 0.5481, 0.6387], ["O", "4e", 0.5018, 0.6661, 0.9875]], "relaxed_in": "r²SCAN+rVV10", "starting_structure": "a measured one from the Crystallography Open Database"}, "values": {"band_gap_eV": 4.33, "gap_type": "indirect, but nearly direct", "valence_top_at": "zone-boundary point k = (0, 0, 0.5)", "conduction_bottom_at": "Γ", "least_direct_gap_eV": 4.36, "least_direct_gap_at": "Γ", "band_gap_with_spin_orbit_eV": 4.33}, "ground_state": {"method": "r²SCAN+rVV10", "program": "dft", "energy_above_hull_meV_per_atom": 0, "band_gap_eV": 3.4, "magnetic_order": "none"}, "notes_on_the_results": {"notes": ["Spin–orbit coupling doesn't change the gap in r²SCAN on this structure, and so is taken not to change HSE06's."]}, "run_times": {"this_property": ["HSE06 single point with band energies (36 atoms, 9 k-points, bands at 8 k-points): 42 s on 32 vCPUs (AMD EPYC).", "r²SCAN single point (36 atoms, 12 k-points): 22 s on 4 vCPUs (AMD EPYC).", "r²SCAN single point (36 atoms, 60 k-points): 20 s on 16 vCPUs (AMD EPYC).", "r²SCAN single point with band energies, 3 runs (36 atoms, 12 k-points): from 15 s (bands at 10 k-points) to 19 s (bands at 29 k-points) on 16 vCPUs (AMD EPYC), summing to 53 s.", "r²SCAN+SOC single point with band energies (36 atoms, 12 k-points, with a search for the band edges over many further k-points): 58 s on 16 vCPUs (AMD EPYC).", "Together these used 59 vCPU-minutes.", "Of these, the runs added for a study of the band edges with spin–orbit coupling (methods run: r²SCAN, r²SCAN+SOC) used 36 vCPU-minutes.", "A calculation may also rest on runs that weren't added for it."]}}